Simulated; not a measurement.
{"formula": "LaTaO4", "space_group": "P2_1/c", "property": "phonon spectrum", "method": {"name": "harmonic phonons by finite displacements in r²SCAN", "program": "The DFT code for the forces and phonopy 4.13 for the interpolation, with our own scripts for the force constants and sums", "known_error": "In our tests of r²SCAN on insulators without moments, the highest optical frequency at Γ, without any longitudinal shift, was typically 1.3% from the measured one (91 crystals) and the entropy at 298 K 1.2% (62), with nine in ten within about 6 and 4%, but one soft polar mode was 30% too low."}, "notes": ["The force constants are from frozen waves at 8 distinct wavevectors, on a superlattice that is at least 11 Å across.", "The LO–TO splitting is from Born charges and ε∞ found by perturbation theory with r²SCAN.", "The sums over the modes are given whether or not the crystal survives to each temperature, and leave out anharmonicity and thermal expansion.", "An instability between the calculated wavevectors could be missed, as could a weak one to a uniform strain.", "The Debye temperature is that of a Debye spectrum with the same mean frequency, and can lie far from the usual one, which rests on the sound waves.", "The dispersion's lines are in the reciprocal axes of the conventional cell, and run from Γ up to the wave that doubles the primitive cell. A point with * is interpolated, which is least sure for the lowest branches, and can make a real mode imaginary. At ζ = 0 the longitudinal modes have their shift for that direction.", "Wavevectors q are in the reciprocal axes of the conventional cell.", "The values leave out spin–orbit coupling.", "The remaining notes are on the crystal's structure and ground state.", "In a wide-gap oxide of Ti, V, Nb, Ta, Mo or W, the gap in r²SCAN is typically 0 to 15% below the measured edge of absorption, by our tests."], "structure": {"cell": {"a": 7.67, "b": 5.576, "c": 7.822, "beta": 101.4}, "sites": [["La", "4e", 0.1552, 0.2275, 0.4027], ["Ta", "4e", 0.3329, 0.7344, 0.197], ["O", "4e", 0.1183, 0.5171, 0.1686], ["O", "4e", 0.1649, -0.01, 0.1368], ["O", "4e", 0.332, 0.6662, 0.9479], ["O", "4e", 0.4474, 0.083, 0.7894]], "relaxed_in": "r²SCAN", "starting_structure": "a measured one from the Crystallography Open Database"}, "values": {"has_imaginary_modes": false, "highest_frequency_cm-1": 867, "optical_frequencies_at_gamma_cm-1": [31, 55, 66, 75, 94, 94, 114, 115, 116, 123, 124, 127, 130, 151, 153, 154, 164, 175, 185, 189, 191, 194, 196, 211, 221, 248, 253, 270, 270, 270, 271, 278, 287, 291, 297, 309, 314, 320, 328, 338, 354, 359, 360, 375, 384, 399, 423, 425, 433, 442, 445, 463, 486, 499, 503, 538, 549, 552, 554, 580, 604, 615, 617, 627, 640, 726, 820, 832, 866], "frequencies_at_zone_boundary_cm-1": {"q = (1/2, 0, 0)": [25, 30, 42, 64, 80, 87, 88, 94, 97, 99, 108, 113, 120, 129, 132, 137, 139, 150, 153, 168, 181, 186, 188, 191, 205, 212, 222, 222, 244, 262, 262, 268, 269, 270, 271, 281, 300, 310, 313, 319, 328, 332, 342, 348, 367, 375, 379, 415, 416, 416, 429, 434, 446, 464, 479, 504, 509, 534, 536, 540, 556, 577, 579, 591, 612, 627, 642, 720, 727, 831, 836, 867], "q = (0, 1/2, 0)": [44, 44, 68, 68, 78, 78, 91, 91, 99, 99, 104, 104, 118, 118, 138, 138, 147, 147, 159, 159, 176, 176, 197, 197, 208, 208, 219, 219, 255, 255, 268, 268, 281, 281, 296, 296, 301, 301, 321, 321, 328, 328, 370, 370, 380, 380, 400, 400, 411, 411, 427, 427, 461, 461, 486, 486, 510, 510, 520, 520, 547, 547, 595, 595, 621, 621, 662, 662, 794, 794, 852, 852], "q = (1/2, 1/2, 0)": [45, 45, 70, 70, 81, 81, 92, 92, 96, 96, 105, 105, 123, 123, 140, 140, 148, 148, 172, 172, 176, 176, 198, 198, 208, 208, 220, 220, 251, 251, 258, 258, 278, 278, 298, 298, 305, 305, 332, 332, 332, 332, 363, 363, 365, 365, 395, 395, 406, 406, 430, 430, 456, 456, 461, 461, 518, 518, 542, 542, 551, 551, 591, 591, 610, 610, 668, 668, 793, 793, 852, 852], "q = (0, 0, 1/2)": [47, 47, 72, 72, 81, 81, 98, 98, 108, 108, 125, 125, 136, 136, 147, 147, 150, 150, 161, 161, 166, 166, 183, 183, 210, 210, 223, 223, 238, 238, 259, 259, 272, 272, 291, 291, 308, 308, 314, 314, 330, 330, 361, 361, 372, 372, 404, 404, 419, 419, 435, 435, 441, 441, 493, 493, 520, 520, 528, 528, 582, 582, 610, 610, 624, 624, 658, 658, 803, 803, 844, 844], "q = (1/2, 0, 1/2)": [62, 62, 76, 76, 88, 88, 94, 94, 105, 105, 126, 126, 136, 136, 144, 144, 157, 157, 161, 161, 167, 167, 184, 184, 219, 219, 230, 230, 239, 239, 253, 253, 258, 258, 291, 291, 301, 301, 311, 311, 324, 324, 355, 355, 382, 382, 402, 402, 414, 414, 441, 441, 459, 459, 489, 489, 519, 519, 538, 538, 587, 587, 601, 601, 620, 620, 663, 663, 794, 794, 849, 849], "q = (0, 1/2, 1/2)": [68, 68, 71, 71, 83, 83, 94, 94, 103, 103, 118, 118, 130, 130, 142, 142, 162, 162, 163, 163, 183, 183, 184, 184, 208, 208, 229, 229, 235, 235, 274, 274, 276, 276, 288, 288, 308, 308, 319, 319, 344, 344, 371, 371, 386, 386, 392, 392, 406, 406, 428, 428, 469, 469, 486, 486, 511, 511, 520, 520, 575, 575, 593, 593, 635, 635, 637, 637, 824, 824, 827, 827], "q = (1/2, 1/2, 1/2)": [72, 72, 76, 76, 85, 85, 92, 92, 118, 118, 120, 120, 132, 132, 143, 143, 166, 166, 167, 167, 178, 178, 183, 183, 222, 222, 231, 231, 241, 241, 269, 269, 270, 270, 294, 294, 316, 316, 326, 326, 340, 340, 347, 347, 379, 379, 395, 395, 405, 405, 425, 425, 458, 458, 462, 462, 530, 530, 534, 534, 581, 581, 598, 598, 614, 614, 648, 648, 824, 824, 826, 826]}, "dispersion_cm-1": {"(ζ, 0, 0)": {"ζ = 0": [0, 0, 0, 31, 55, 67, 75, 94, 94, 114, 115, 123, 124, 125, 130, 146, 151, 153, 160, 164, 175, 185, 189, 191, 194, 207, 211, 221, 248, 253, 269, 270, 270, 271, 284, 289, 297, 307, 309, 314, 320, 338, 354, 359, 360, 375, 381, 399, 423, 425, 425, 433, 442, 445, 486, 496, 503, 538, 549, 552, 554, 580, 585, 604, 615, 617, 627, 722, 726, 832, 836, 866], "ζ = 1/4*": [21, 21, 36, 55, 62, 71, 77, 93, 97, 111, 112, 119, 123, 128, 130, 138, 148, 150, 157, 163, 180, 186, 187, 192, 199, 210, 216, 222, 250, 255, 263, 268, 269, 271, 281, 282, 297, 303, 311, 319, 330, 337, 347, 351, 366, 373, 380, 404, 417, 427, 430, 432, 439, 451, 490, 499, 504, 532, 541, 553, 555, 578, 581, 598, 611, 622, 636, 721, 727, 831, 836, 867], "ζ = 1/2": [25, 30, 42, 64, 80, 87, 88, 94, 97, 99, 108, 113, 120, 129, 132, 137, 139, 150, 153, 168, 181, 186, 188, 191, 205, 212, 222, 222, 244, 262, 262, 268, 269, 270, 271, 281, 300, 310, 313, 319, 328, 332, 342, 348, 367, 375, 379, 415, 416, 416, 429, 434, 446, 464, 479, 504, 509, 534, 536, 540, 556, 577, 579, 591, 612, 627, 642, 720, 727, 831, 836, 867]}, "(0, ζ, 0)": {"ζ = 0": [0, 0, 0, 31, 55, 66, 75, 94, 94, 114, 115, 116, 123, 124, 127, 139, 151, 153, 154, 169, 175, 185, 189, 194, 194, 196, 214, 221, 248, 253, 270, 270, 270, 278, 280, 287, 291, 309, 314, 320, 328, 338, 354, 358, 360, 375, 384, 394, 399, 423, 433, 442, 445, 463, 486, 499, 503, 512, 538, 549, 552, 565, 604, 615, 617, 619, 640, 726, 727, 820, 839, 866], "ζ = 1/4*": [37, 37, 40, 66, 70, 81, 84, 93, 95, 110, 111, 112, 117, 121, 126, 133, 140, 148, 160, 163, 172, 175, 194, 197, 206, 206, 214, 216, 254, 259, 270, 272, 274, 280, 282, 295, 302, 304, 315, 318, 331, 334, 361, 368, 368, 375, 385, 400, 401, 422, 428, 431, 454, 467, 482, 498, 504, 514, 524, 542, 551, 555, 599, 605, 611, 622, 646, 688, 767, 813, 842, 862], "ζ = 1/2": [44, 44, 68, 68, 78, 78, 91, 91, 99, 99, 104, 104, 118, 118, 138, 138, 147, 147, 159, 159, 176, 176, 197, 197, 208, 208, 219, 219, 255, 255, 268, 268, 281, 281, 296, 296, 301, 301, 321, 321, 328, 328, 370, 370, 380, 380, 400, 400, 411, 411, 427, 427, 461, 461, 486, 486, 510, 510, 520, 520, 547, 547, 595, 595, 621, 621, 662, 662, 794, 794, 852, 852]}, "(0, 0, ζ)": {"ζ = 0": [0, 0, 0, 31, 55, 75, 94, 94, 101, 114, 115, 122, 123, 124, 127, 130, 151, 153, 164, 175, 178, 185, 189, 191, 194, 211, 221, 239, 253, 263, 269, 270, 270, 271, 278, 288, 297, 309, 314, 320, 323, 338, 354, 359, 360, 375, 381, 399, 423, 425, 425, 433, 442, 445, 486, 493, 503, 512, 538, 552, 554, 580, 604, 615, 617, 627, 637, 726, 736, 821, 832, 866], "ζ = 1/4*": [28, 39, 54, 65, 75, 80, 87, 96, 103, 110, 114, 123, 130, 132, 133, 140, 147, 148, 156, 174, 180, 181, 182, 188, 197, 213, 218, 233, 239, 257, 260, 267, 271, 277, 279, 294, 296, 308, 310, 325, 327, 339, 351, 367, 371, 374, 383, 403, 420, 423, 430, 433, 441, 444, 489, 493, 509, 515, 532, 544, 561, 586, 609, 615, 616, 633, 633, 693, 770, 824, 826, 861], "ζ = 1/2": [47, 47, 72, 72, 81, 81, 98, 98, 108, 108, 125, 125, 136, 136, 147, 147, 150, 150, 161, 161, 166, 166, 183, 183, 210, 210, 223, 223, 238, 238, 259, 259, 272, 272, 291, 291, 308, 308, 314, 314, 330, 330, 361, 361, 372, 372, 404, 404, 419, 419, 435, 435, 441, 441, 493, 493, 520, 520, 528, 528, 582, 582, 610, 610, 624, 624, 658, 658, 803, 803, 844, 844]}}, "density_of_states": {"bin_width_cm-1": 50, "percent_of_modes": [1, 10, 12, 10, 7, 10, 8, 7, 7, 4, 6, 4, 5, 1, 0, 1, 3, 1]}, "mean_frequency_cm-1": 333, "mean_frequency_by_element_cm-1": {"La": 132, "Ta": 176, "O": 422}, "debye_temperature_of_the_mean_frequency_K": 638, "widest_gap_cm-1": 0, "zero_point_energy_meV_per_atom": 61.9, "vibrational_free_energy_meV_per_atom": {"50 K": 62, "100 K": 60, "200 K": 49, "298 K": 30, "600 K": -64, "1000 K": -245}, "vibrational_entropy_J_per_K_mol_atoms": {"50 K": 1.9, "100 K": 6.1, "200 K": 14.7, "298 K": 21.9, "600 K": 37.1, "1000 K": 49.3}, "isochoric_heat_capacity_J_per_K_mol_atoms": {"50 K": 3.8, "100 K": 9.0, "200 K": 16.0, "298 K": 19.6, "600 K": 23.3, "1000 K": 24.3}, "isochoric_specific_heat_at_298_K_J_per_g_K": 0.307, "mean_on_site_force_constant_N_per_m": {"La": 187, "Ta": 473, "O": 201}, "rms_displacement_along_one_axis_at_298_K_Å": {"La": 0.075, "Ta": 0.065, "O": 0.084}, "rms_displacement_along_one_axis_at_0_K_Å": {"La": 0.034, "Ta": 0.028, "O": 0.057}, "rms_displacement_by_axis_at_298_K_Å": {"La": {"a": 0.088, "b": 0.071, "c": 0.064}, "Ta": {"a": 0.062, "b": 0.059, "c": 0.073}, "O": {"a": 0.087, "b": 0.084, "c": 0.081}}}, "measured": ["Measured: highest zone-centre phonon 832 cm⁻¹ (polycrystal, 97.5% dense, infrared reflectivity fit)."], "ground_state": {"method": "r²SCAN", "program": "dft", "energy_above_hull_meV_per_atom": 0, "magnetic_order": "none"}, "notes_on_the_results": {"notes": ["The optical frequencies at Γ are without the shift of the longitudinal modes, which takes none above the highest.", "The zone's boundary is listed only where a wave doubles the cell. The softest mode there has 83% of its kinetic energy on Ta and 14% on La, and moves the atoms mostly along c. Ta moves furthest.", "The spectrum has no gap wider than 6 cm⁻¹."]}, "run_times": {"this_property": ["r²SCAN single point, 37 runs (24 atoms, 32 k-points): 17 to 33 s each on 4 vCPUs (AMD EPYC), summing to 18 min.", "r²SCAN single point, 126 runs (48 atoms, 16 k-points): 13 to 26 s each on 16 vCPUs (AMD EPYC), summing to 40 min.", "r²SCAN DFPT permittivity and Born charges with their ground state (24 atoms, 32 k-points, further k-points of its own for the field's response): 34 s on 16 vCPUs (AMD EPYC).", "phonopy, phonon spectrum and thermal properties from given force constants (24 atoms): 8 s on 4 vCPUs (AMD EPYC).", "phonopy, phonon density of states from given force constants (24 atoms): 5 s on 4 vCPUs (Intel Xeon).", "phonopy, phonon dispersion from given force constants (24 atoms): 2 s on 4 vCPUs (Intel Xeon).", "Together these used 12 vCPU-hours."]}}